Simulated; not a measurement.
{"formula": "BaGeSiS4", "space_group": "P2_1/m", "property": "lattice thermal conductivity", "of": {"temperature_K": 600}, "method": {"name": "the phonons' Boltzmann equation with three-phonon, four-phonon and isotope scattering, and wave-like tunnelling between branches, on forces from r²SCAN+rVV10", "program": "The DFT code, phono3py 4.13 and FourPhonon 1.3, with our own scripts for the force constants", "known_error": "In our test of r²SCAN near 300 K on 7 crystals with such strongly damped phonons, it was typically a factor of 1.4 from the measured value, and mostly too low."}, "notes": ["The crystal is taken as perfectly ordered, and any mixing of its elements on one kind of site, as in a solid solution, would usually lower the conductivity, and greatly if their masses differ widely.", "The conductivity is a mean over directions, for the perfect lattice as it is at 0 K, whether or not that survives to this temperature.", "The force constants were fitted to the forces in 100 randomly displaced supercells, with Born charges found by perturbation theory with r²SCAN.", "The strongest bonds set the cubic forces' share, which says little of a loosely held atom.", "The carriers' medians are weighted by the heat that each mode carries, and that of the free path needn't be the product of the other two. These medians follow whichever modes still carry the heat, so more scattering can raise them.", "The carriers' speed along a direction is only its part that way, and the figures that name no direction are of the mean.", "Branches are counted from the lowest at each wavevector.", "The phonons' mesh has 567 wavevectors, and a listed mode's share of the heat is that of all its equivalent wavevectors together. The modes nearest Γ also stand for the longer waves that the mesh misses, so their shares, and those of the lowest frequencies, depend on the mesh.", "Tunnelling between branches is in the conductivity, and is left out of the shares of the heat and of the medians.", "An element's sites are numbered in the order in which the structure lists them.", "Wavevectors q are in the reciprocal axes of the conventional cell.", "The remaining notes are on the crystal's structure and ground state.", "The gap in r²SCAN+rVV10 is typically 20 to 30% too narrow, by our tests."], "caution": "Some of these results are doubtful; see the notes after them.", "values": {"conductivity_W_per_m_K": 1.1, "conductivity_by_axis_W_per_m_K": {"a": 0.89, "b": 1.4, "c": 0.72}, "principal_conductivities_W_per_m_K": [0.67, 1.0, 1.4], "isotopically_pure_conductivity_W_per_m_K": 1.1, "conductivity_in_100_nm_grains_W_per_m_K": 0.88, "conductivity_by_axis_within_one_100_nm_grain_W_per_m_K": {"a": 0.73, "b": 1.3, "c": 0.57}, "frequency_below_which_heat_is_carried_in_100_nm_grains_cm-1": {"50%": 36, "90%": 165}, "percent_of_heat_by_the_lowest_three_branches_in_100_nm_grains": 73, "lattice_thermal_diffusivity_mm2_per_s": 0.67, "isochoric_heat_capacity_MJ_per_m3_K": 1.57, "heat_carriers": {"median_free_path_nm": 15, "median_speed_km_per_s": 2.2, "median_lifetime_ps": 5.6, "percent_of_heat_capacity_that_carries_half_the_heat": 0.72}, "heat_carriers_along_the_best_direction": {"median_speed_km_per_s": 1.8, "median_lifetime_ps": 4.2, "percent_of_heat_capacity_that_carries_half_the_heat": 0.63}, "heat_carriers_along_the_worst_direction": {"median_speed_km_per_s": 1.7, "median_lifetime_ps": 8.7, "percent_of_heat_capacity_that_carries_half_the_heat": 0.19}, "frequency_below_which_heat_is_carried_cm-1": {"50%": 33, "90%": 132}, "percent_of_heat_by_frequency_cm-1": {"0 to 50": 75, "50 to 100": 13, "100 to 150": 3, "150 to 200": 2, "200 to 250": 1, "250 to 300": 1, "300 to 350": 2, "over 350": 3}, "percent_of_heat_by_branch": {"1": 29, "2": 28, "3": 21, "4": 1, "5": 1, "6": 1, "7 to 42": 18}, "modes_that_carry_the_most_heat": [{"branch": 3, "at": "q = (1/9, 1/9, −1/7)", "equivalent_wavevectors": 4, "frequency_cm-1": 31, "speed_km_per_s": 4.3, "lifetime_ps": 8.6, "percent_of_heat": 2.4}, {"branch": 3, "at": "q = (1/9, 0, 0)", "equivalent_wavevectors": 2, "frequency_cm-1": 21, "speed_km_per_s": 4.1, "lifetime_ps": 18, "percent_of_heat": 2.3}, {"branch": 3, "at": "q = (1/9, 1/9, 0)", "equivalent_wavevectors": 4, "frequency_cm-1": 32, "speed_km_per_s": 4.4, "lifetime_ps": 7.7, "percent_of_heat": 2.1}, {"branch": 3, "at": "q = (0, 1/9, 0)", "equivalent_wavevectors": 2, "frequency_cm-1": 29, "speed_km_per_s": 4.8, "lifetime_ps": 10.0, "percent_of_heat": 2.0}, {"branch": 2, "at": "q = (0, 0, 1/7)", "equivalent_wavevectors": 2, "frequency_cm-1": 13, "speed_km_per_s": 2.6, "lifetime_ps": 32, "percent_of_heat": 2.0}, {"branch": 2, "at": "q = (1/9, 0, −1/7)", "equivalent_wavevectors": 2, "frequency_cm-1": 13, "speed_km_per_s": 2.6, "lifetime_ps": 30, "percent_of_heat": 1.9}, {"branch": 2, "at": "q = (1/9, 1/9, 0)", "equivalent_wavevectors": 4, "frequency_cm-1": 22, "speed_km_per_s": 2.9, "lifetime_ps": 15, "percent_of_heat": 1.8}, {"branch": 3, "at": "q = (0, 1/9, 1/7)", "equivalent_wavevectors": 4, "frequency_cm-1": 35, "speed_km_per_s": 4.1, "lifetime_ps": 6.7, "percent_of_heat": 1.7}], "heat_capacity_weighted_anharmonic_linewidth_percent_of_frequency": 6.2, "cubic_forces_at_classical_thermal_displacements_percent_of_harmonic": 24, "four_phonon_percent_of_heat_carrying_phonons_scattering": 14, "tunnelling_percent_of_conductivity": 17}, "structure": {"cell": {"a": 7.403, "b": 6.544, "c": 7.725, "beta": 108.06}, "sites": [["Ba", "2e", 0.012, 0.25, 0.2469], ["Ge", "2e", 0.4877, 0.25, 0.2362], ["Si", "2e", 0.309, 0.25, 0.7721], ["S", "2e", 0.072, 0.25, 0.8646], ["S", "2e", 0.585, 0.25, 0.9694], ["S", "4f", 0.2856, 0.5049, 0.5933]], "relaxed_in": "r²SCAN+rVV10", "starting_structure": "a calculated one from the Alexandria database"}, "ground_state": {"method": "r²SCAN+rVV10", "program": "dft", "energy_above_hull_meV_per_atom": 30, "magnetic_order": "none"}, "notes_on_the_results": {"notes": ["The direction of the lowest principal value lies 21° from c.", "The conductivity would be 15% higher without four-phonon scattering, and 1% lower in the relaxation-time approximation.", "Our own correction for the longest sound waves, which phono3py's mesh samples poorly, gives 12% of the conductivity.", "The grains' walls are taken to scatter every phonon. The conductivity in grains includes 0.18 W/(m K) of tunnelling, which was calculated again with the walls' scattering added to the modes' widths. The values by axis within one grain include tunnelling.", "Tunnelling isn't calculated again for the mean values without four-phonon scattering and with one isotope of each element, but is held at 0.18 W/(m K).", "By the fitted force constants, the lowest optical mode at Γ is 59 cm⁻¹, moving the atoms mostly along b, with 74% of its kinetic energy on Ba and 19% on Ge; and the lowest mode of the waves that double the cell, at q = (1/2, 0, 1/2), is 20 cm⁻¹, moving the atoms mostly along b, with 39% of its kinetic energy on S (20% on S3 and 14% on S2), 34% on Ba and 19% on Ge. Under 40 cm⁻¹ the fit can be off by tens of cm⁻¹, and can hide a weak instability. A mode can be low because its atoms are heavy, so these shares needn't show which atom is held most loosely.", "At 600 K its phonons are strongly damped. Heat then also shifts their frequencies, which is left out, and can change the value by a third or more.", "A separate calculation of its harmonic spectrum, by frozen waves, found no imaginary mode at its own wavevectors."]}, "run_times": {"this_property": ["Drawing of randomly displaced supercells: 1 s on 4 vCPUs (AMD EPYC).", "r²SCAN+rVV10 single point, 104 runs: from 6 s (42 atoms, 2×2×2 k-mesh) to 24 s (70 atoms, 9 k-points) on 16 vCPUs (AMD EPYC), summing to 21 min.", "r²SCAN DFPT permittivity and Born charges with their ground state (14 atoms, 40 k-points, further k-points of its own for the field's response): 30 s on 16 vCPUs (AMD EPYC).", "phono3py and FourPhonon, phonon Boltzmann transport with three-phonon scattering and randomly sampled four-phonon processes, after a fit of force constants to given forces (14 atoms, 567 three-phonon q-points): 6.8 min on 16 vCPUs (AMD EPYC).", "Together these used 7.6 vCPU-hours."]}}